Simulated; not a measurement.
{"formula": "SrScB12", "space_group": "P4/mmm", "property": "Bader charges", "method": {"name": "r²SCAN, with Bader's analysis of the density", "program": "our DFT code", "known_error": "In our tests on over 100 crystals, our DFT code's and VASP's mean charges of an element differed by 0.01 e in the median, and by about 0.3 e at most, in perchlorates, where our DFT code's match a calculation with all the electrons."}, "notes": ["Sites are numbered by element in the order of the structure's list, and are given only where an element's atoms differ by 0.05 e or more.", "A Bader charge is not an oxidation state: in a salt it's usually smaller, and in an alloy it also counts how the atoms share the space.", "Our own script averages the atoms' charges, and gives any maximum of the density on a bond between two like atoms of a non-metal or metalloid to those atoms.", "Electrons between the atoms, as in an electride, count as an atom's unless the density has a maximum there."], "structure": {"cell": {"a": 4.119, "c": 8.242}, "sites": [["Sr", "1a", 0, 0, 0], ["Sc", "1b", 0, 0, 0.5], ["B", "2h", 0.5, 0.5, 0.1029], ["B", "2h", 0.5, 0.5, 0.4019], ["B", "8t", 0.2005, 0.5, 0.2546]], "relaxed_in": "r²SCAN", "starting_structure": "a calculated one from the Alexandria database"}, "values": {"mean_charges_e": {"Sr": 1.52, "Sc": 1.79, "B": -0.28}, "charges_of_unlike_sites_e": {"B1": -0.24, "B2": -0.32, "B3": -0.28}, "mean_basin_volumes_Å3": {"Sr": 16.3, "Sc": 12.6, "B": 9.2}}, "ground_state": {"method": "r²SCAN", "program": "our DFT code", "energy_above_hull_meV_per_atom": 72, "magnetic_order": "none"}, "run_times": {"this_property": ["Our DFT code, r²SCAN single point with Bader charges (14 atoms, 576 k-points): 38 s on 4 vCPUs (Intel Xeon)."]}}